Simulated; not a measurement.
{"formula": "Na3Tl2NiO6", "space_group": "C2/m", "property": "orbital make-up of the electronic states", "method": {"name": "r²SCAN+U (U = 2.4 eV on Ni), with Löwdin's projections of the states", "program": "our DFT code", "known_error": "In our tests on eleven compounds of Cr to Ni, VASP's U, which acts on other orbitals than our DFT code's, gave the d states 1 to 9 points more of the valence edge, in one made the lowest empty state another band's, and moved the d states' centre up by up to 0.4 eV and the anion's p down by up to 0.6 in the five where those were compared, while another choice of orbitals often changes a share by 10 to 60% of itself."}, "notes": ["Our DFT code projects the states on free atoms' orbitals, made orthogonal by Löwdin's method, and our own script averages over energy, so counts and shares are approximate.", "A shell's centre is the mean energy of the middle 80% of its filled states, over all its element's atoms, and its marks are the means around their 10% and 90% points. Its count includes its share of the bonds, so a formally empty shell has one too.", "What a shell has below the lowest energy that is counted, as in the 2s bands of N, O and F, is left out, so its count can be short.", "Energies are from the valence-band top, and states are counted down to −12 eV, or −17 for Tl 6s. A shell may have gaps between its marks, so its centre is a mean and needn't be a level. Weight in a distant band can pull a mark far out, and the centre too.", "The U lowers the filled states of the shell that it acts on and raises the empty ones, so these figures depend on its size.", "The shares of the highest filled and the lowest empty state are means over any states that are degenerate with them. Those within 0.3 eV can differ, since a flatter band nearby can outweigh that state.", "The rest of the states lies in shells that aren't named, such as most elements' outer s, or in no orbital, as between the atoms. Most metals' empty p shells aren't projected on, so their neighbours' counts and shares take in part of that weight.", "These states are calculated without spin–orbit coupling, which would split Tl 6p.", "The remaining notes are on the crystal's structure and ground state.", "In our tests on oxides, the gap in r²SCAN with a U missed measured ones by 0.5 eV on average, and was about as often too wide as too narrow.", "r²SCAN+U can choose the wrong magnetic order, or give one to a crystal that really has none."], "caution": "The crystal's structure or ground state is in some doubt; see the notes after the results.", "structure": {"cell": {"a": 5.571, "b": 9.819, "c": 5.68, "beta": 108.54}, "sites": [["Na", "2a", 0, 0, 0], ["Na", "4g", 0, 0.3373, 0], ["Tl", "4h", 0, 0.1689, 0.5], ["Ni", "2d", 0, 0.5, 0.5], ["O", "4i", 0.2837, 0, 0.7007], ["O", "8j", 0.2291, 0.3477, 0.7196]], "relaxed_in": "r²SCAN+U (U = 2.4 eV on Ni)", "starting_structure": "a calculated one from the Alexandria database"}, "values": {"filled_shells": {"Tl 6s": {"electrons_per_atom": 0.8, "centre_eV": -5.44, "lower_mark_eV": -5.9, "upper_mark_eV": -3.3}, "Tl 6p": {"electrons_per_atom": 0.7, "centre_eV": -3.12, "lower_mark_eV": -5.2, "upper_mark_eV": -1.5}, "Ni 3d": {"electrons_per_atom": 8.1, "centre_eV": -3.22, "lower_mark_eV": -4.9, "upper_mark_eV": -1.3}, "O 2p": {"electrons_per_atom": 5.0, "centre_eV": -2.19, "lower_mark_eV": -4.9, "upper_mark_eV": -0.6}}, "shares_within_0.3_eV_of_the_valence_band_top_percent": {"O 2p": 78, "Ni 3d": 17, "Tl 6p": 1, "the rest": 4}, "shares_within_0.3_eV_of_the_conduction_band_bottom_percent": {"O 2p": 58, "Ni 3d": 34, "Tl 6p": 2, "the rest": 5}, "shares_of_the_highest_filled_state_percent": {"O 2p": 79, "Ni 3d": 17, "the rest": 3}, "shares_of_the_lowest_empty_state_percent": {"O 2p": 55, "Ni 3d": 35, "Tl 6p": 3, "the rest": 6}}, "ground_state": {"method": "r²SCAN+U", "program": "our DFT code", "energy_above_hull_meV_per_atom": 51, "magnetic_order": "antiferromagnetic"}, "notes_on_the_results": {"notes": ["The remaining notes are on the crystal's structure and ground state.", "The electrons with a U may settle in several states, and this is the lowest that a search found in this cell."]}, "run_times": {"this_property": ["Our DFT code, r²SCAN+U single point with density of states (24 atoms, 144 k-points, 660-point k-mesh for the density of states, spin-polarised): 5.8 min on 16 vCPUs (Intel Xeon)."]}}